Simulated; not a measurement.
{"material": "amorphous Ti₃₉Hf₃₇Zr₂₄ oxide", "nominal_atomic_percent": {"Hf": 12.33, "O": 66.67, "Ti": 13.0, "Zr": 8.0}, "how_its_cells_were_made": "The learned potential PET-MAD-S 1.6 cooled 6 melts of about 100 atoms (starting temperature 4000 to 4500 K) at 87 to 99 K/ps, with its pressure corrected to DFT's, to 45% of their starting temperature, and then to 300 K in a few ps. VASP, in r²SCAN+rVV10 without spin, then relaxed each glass's atoms and volume at 0 K. Springs kept the hot anions from pairing. So fast a quench leaves more disorder than a real glass has, and the composition may really crystallise or unmix.", "cells": 6, "density": {"method": "The volume that VASP's r²SCAN+rVV10 gave after the learned potential's quench.", "known_error": "It was 4% from the measured density (root mean square) in 45 oxide glasses and dense films.", "g_per_cm3": 6.38}, "thermal_conductivity": {"method": "Calculated by the harmonic theory of Allen and Feldman, in r²SCAN+rVV10 without spin, by our plane-wave PAW DFT code. That relaxed each cell's atoms again at its volume, to 0.003 eV/Å, and found its force constants by perturbation theory, at 500 eV and Γ. They were interpolated to 4×4×4 wavevectors, with the long-ranged forces of the Born charges. A mode's diffusivity sums its couplings to the others by the heat flux, and we gave that sum's delta function a Gaussian's standard deviation of 1.2 meV, which is four spacings of the lower half of the modes. The modes have Bose–Einstein statistics, and the structure is frozen at every temperature. Anharmonicity, the long free paths of sound waves, any electrons' heat and a film's interfaces are left out.", "known_error": "It usually reads low, and it failed its check on films. For about 55 bulk oxide glasses at room temperature, it gave a median 0.8 of the measured value, and 0.65 to 1.1 for eight in ten. About a quarter of those were measured as diffusivities, which we multiplied by our own heat capacities. For 19 oxide and nitride films the median was 0.8 too, but that range was 0.5 to 1.6, and it predicted the changes between one laboratory's films no better than assuming none. In–Zn and In–Ga–Zn oxides read 0.45 to 0.75, and no oxide of Hf or Zr could be checked. Other temperatures are nearly unchecked, and the cold values can be much lower still, as Si₃N₄'s was at 100 K.", "numerical_tests": "In tests on three to fourteen oxide cells each, other k-points, a higher cutoff or HSE06 moved the value at 300 K by under 2%. Twice the atoms moved Al₂O₃'s by 2%, and SiO₂'s by −1 ± 8%. VASP's force constants, with our own sum, agreed within 3% in two cells.", "at_300_k_w_per_m_k": 0.911, "its_standard_error_over_the_cells": 0.01, "by_cell_at_300_k_w_per_m_k": {"1": 0.927, "2": 0.856, "3": 0.915, "4": 0.915, "5": 0.94, "6": 0.916}, "thermal_diffusivity_at_300_k_mm2_per_s": 0.357, "by_temperature_w_per_m_k": {"100 K": 0.409, "150 K": 0.592, "200 K": 0.733, "250 K": 0.837, "300 K": 0.911, "400 K": 1.01, "500 K": 1.06, "600 K": 1.09}}, "minimum_thermal_conductivity": {"method": "Cahill and Pohl's formula, for comparison, with the speeds of sound from Voigt's averages of VASP's r²SCAN+rVV10 elastic constants. For those a learned potential proposed how the ions follow a strain.", "known_error": "For about 75 oxides and nitrides, the value at 300 K was a median 1.0 times the measured one, and 0.7 to 1.6 for eight in ten. Such cells' Young's moduli average about a fifth under the measured ones, so the speeds are probably a tenth low.", "longitudinal_and_transverse_speeds_km_per_s": [5.33, 2.82], "at_300_k_w_per_m_k": 1.0, "at_high_temperature_w_per_m_k": 1.2}, "thermodynamics": {"method": "Our harmonic sums over the same r²SCAN+rVV10 modes of our DFT code, at constant volume.", "known_error": "They weren't checked against measurements. They leave out anharmonicity, expansion, the glass transition and the configurational entropy.", "heat_capacity_j_per_g_k": {"100 K": 0.154, "150 K": 0.241, "200 K": 0.31, "250 K": 0.363, "300 K": 0.401, "400 K": 0.45, "500 K": 0.478, "600 K": 0.495}, "vibrational_entropy_at_300_k_j_per_k_and_mole_of_atoms": 18.6, "zero_point_energy_mev_per_atom": 71.1}, "vibrations": {"method": "Our sums over the same harmonic r²SCAN+rVV10 modes and Allen–Feldman diffusivities of our DFT code, with the cells pooled. A participation ratio is 1 where all atoms share a mode's energy equally.", "known_error": "They weren't checked against measurements. In four cells of various glasses, VASP's wavenumbers agreed within about 5 cm⁻¹ (root mean square). So small a cell describes the lowest band poorly, and overstates a localised mode's participation ratio.", "columns": ["per cent of the modes", "their mean diffusivity in mm²/s", "per cent of the conductivity at 300 K", "their mean participation ratio at Γ", "per cent of the infrared intensity at Γ, by the Born charges of every cell"], "by_wavenumber_per_cm": {"0 to 50": [1.3, 0.956, 4.7, 0.12, 0.1], "50 to 100": [6.1, 0.519, 11.8, 0.21, 0.6], "100 to 150": [8.3, 0.407, 12.4, 0.26, 1.0], "150 to 200": [8.2, 0.364, 10.6, 0.37, 2.9], "200 to 250": [8.4, 0.337, 9.7, 0.41, 6.1], "250 to 300": [8.3, 0.329, 9.0, 0.43, 9.2], "300 to 350": [7.8, 0.319, 7.7, 0.42, 11.3], "350 to 400": [7.6, 0.311, 6.9, 0.41, 12.0], "400 to 450": [7.5, 0.313, 6.3, 0.39, 13.4], "450 to 500": [7.2, 0.308, 5.6, 0.38, 11.0], "500 to 550": [6.6, 0.293, 4.4, 0.34, 8.5], "550 to 600": [5.5, 0.297, 3.4, 0.33, 7.4], "600 to 650": [4.6, 0.29, 2.5, 0.29, 5.4], "650 to 700": [3.0, 0.319, 1.6, 0.3, 3.5], "700 to 750": [3.1, 0.332, 1.6, 0.29, 2.1], "750 to 800": [2.9, 0.275, 1.1, 0.22, 1.7], "800 to 850": [2.3, 0.204, 0.6, 0.14, 1.8], "850 to 900": [0.9, 0.2, 0.2, 0.07, 1.5], "900 to 950": [0.3, 0.209, 0.1, 0.04, 0.5], "950 to 1000": [0.1, 0.057, 0.0, 0.04, 0.1]}}, "dielectric_response": {"method": "Perturbation theory in r²SCAN+rVV10 by our DFT code, on a shifted 2×2×2 mesh, with the ions' part from the harmonic modes at Γ. One soft mode can dominate that part in a cell, so these are medians over every cell.", "known_error": "These weren't themselves checked against measurements. In 356 oxide cells both constants were a median 2% above those of a method in VASP, whose static constant erred by about 25% against measured oxides. That one was 1.6 to 1.8 times too high for five of nine films with much La or Zr, and only 0.4 to 0.6 of the four highest measured constants, those of Nb₂O₅, SrTa₂O₆, LaLuO₃ and a bismuth borate.", "electronic_dielectric_constant": 4.84, "static_dielectric_constant": 21.8, "mean_born_charges_e": {"Hf": 5.18, "O": -2.55, "Ti": 4.84, "Zr": 5.35}}, "run_times": ["r²SCAN+rVV10 relaxation, perturbation theory with a field and Allen–Feldman sums in our DFT code, 6 runs (99 to 102 atoms): 606 to 774 s each on 16 vCPUs (AMD EPYC)."]}